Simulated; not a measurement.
{"material": "amorphous Ga₀.₇La₀.₃O₁.₅ on 4H-SiC", "family": "amorphous insulators on GaN and silicon carbide", "design": {"channel": "4H-SiC", "host": "Ga", "guest": "La", "share": 0.3, "nitrogen": 0}, "what": "one cell of amorphous Ga₀.₇La₀.₃O₁.₅", "formula": "Ga31La13O66", "method": "Quenched from the melt with the learned potential PET-MAD, which also gave the vibrations, and relaxed with its cell in r²SCAN (our DFT code). The gap with vibrations is from one snapshot, so its difference from the gap at rest is noisy. A gap is at Γ. It passes over one filled level for every 20 anions, and up to as many empty ones that are spread over fewer than ten atoms. The optical permittivity is from r²SCAN in VASP.", "check_against_measurements": {"summary": "Barriers for holes were compared with 18 photoemission values from three groups, mostly of simple oxides on GaN. A change of insulator within one group's values was 0.63 eV off, against 1.03 eV for predicting no change, but among the metal oxides alone it was hardly better than predicting no change. Barriers for electrons failed the same check (1.6 eV off, no better than no change), and oxynitrides, the interface's own dipole and the other properties are unchecked.", "properties": {"barrier for holes": {"bar": "missed, with an error in a change of 0.63 eV, where 0.5 was allowed and predicting no change gives 1.03", "least_change_taken_as_resolved": "0.65 eV"}}, "failed": {"barrier for electrons": "an error in a change of 1.63 eV, against a bar of 0.50 and 1.60 for predicting no change"}}, "known_limit": "Against 12 measured cases on GaN and SiC, ten of this method's conduction edges were within about 0.8 eV, as often high as low. MgO's was about 3 eV too low, and that of an oxide of Al and Ti 1.5 eV too high. So a change in the barrier for electrons between insulators was no better than predicting none.", "caveats": ["By our own rule, a cell is partly crystallised if its cations' strongest Bragg peak is over half a perfect crystal's. Glassy ones have 0.15 to 0.4 of it, and some lie between.", "The hybrid's gaps of these glasses can miss those of real films by about 2 eV either way. Silica's is 9.9 eV against a measured 8.9 (Afanas'ev and Stesmans, 2000), and MgO's barriers on GaN are 2.3 eV for holes and 0.1 for electrons, against a measured 1.2 and 2.8 (Supardan and colleagues, 2019)."], "quench_ps": 14.1, "partly_crystallised": false, "density_g_cm3": 5.122, "optical_permittivity_zz": 3.472, "gap_ev": {"r2scan": 3.169, "hse06": 4.228, "dielectric_dependent_pbe0": 5.321, "dielectric_dependent_pbe0_with_vibrations": 5.091}, "cations": {"Ga": {"anions_around": 4.161, "median_bond_angstrom": 1.86}, "La": {"anions_around": 6.846, "median_bond_angstrom": 2.493}}, "largest_force_left_ev_angstrom": 0.03, "structure_from_learned_potential": {"lattice_angstrom": [[11.769, 0.0, 0.0], [0.0, 11.769, 0.0], [0.0, 0.0, 11.769]], "sites_fractional": [["O", 0.4081, 0.8739, 0.7634], ["La", 0.1958, 0.8746, 0.7494], ["O", 0.0573, 0.7726, 0.6376], ["O", 0.2305, 0.5647, 0.9712], ["O", 0.2188, 0.0703, 0.8954], ["La", 0.8522, 0.5698, 0.116], ["Ga", 0.3515, 0.1368, 0.9585], ["La", 0.5638, 0.4622, 0.2751], ["Ga", 0.7343, 0.6779, 0.8631], ["O", 0.5597, 0.5147, 0.6775], ["Ga", 0.6028, 0.4559, 0.543], ["O", 0.5138, 0.3573, 0.4694], ["O", 0.6619, 0.3164, 0.8245], ["O", 0.3085, 0.6883, 0.2178], ["O", 0.8775, 0.1546, 0.6369], ["O", 0.4284, 0.5302, 0.1179], ["Ga", 0.0386, 0.446, 0.819], ["O", 0.4418, 0.1284, 0.8326], ["La", 0.8964, 0.8723, 0.9343], ["O", 0.7873, 0.7241, 0.0032], ["Ga", 0.8848, 0.0177, 0.7031], ["Ga", 0.361, 0.3597, 0.4413], ["Ga", 0.514, 0.9722, 0.0977], ["O", 0.7703, 0.0788, 0.2264], ["O", 0.5885, 0.1142, 0.0625], ["O", 0.6899, 0.5997, 0.2211], ["O", 0.4894, 0.8228, 0.1587], ["Ga", 0.0179, 0.4819, 0.367], ["O", 0.7468, 0.3836, 0.5397], ["O", 0.1561, 0.8623, 0.2629], ["La", 0.3713, 0.1637, 0.2518], ["Ga", 0.9956, 0.1657, 0.54], ["O", 0.0117, 0.1146, 0.9876], ["O", 0.1106, 0.8064, 0.9294], ["O", 0.1197, 0.6084, 0.3606], ["La", 0.1431, 0.9742, 0.0738], ["O", 0.5155, 0.0171, 0.2683], ["Ga", 0.5026, 0.8166, 0.8769], ["O", 0.2967, 0.0283, 0.6434], ["O", 0.1275, 0.2303, 0.6012], ["Ga", 0.2433, 0.106, 0.5221], ["O", 0.4412, 0.4648, 0.8843], ["O", 0.0086, 0.4469, 0.5232], ["O", 0.5701, 0.9284, 0.9533], ["Ga", 0.8692, 0.4753, 0.5917], ["Ga", 0.451, 0.3977, 0.0294], ["Ga", 0.8806, 0.891, 0.244], ["Ga", 0.1269, 0.9971, 0.3461], ["O", 0.7077, 0.5241, 0.8842], ["O", 0.5877, 0.5864, 0.4565], ["O", 0.736, 0.8761, 0.302], ["Ga", 0.102, 0.6533, 0.9745], ["O", 0.3253, 0.2104, 0.4462], ["Ga", 0.0762, 0.725, 0.2619], ["Ga", 0.9983, 0.2723, 0.0128], ["O", 0.3135, 0.6607, 0.7309], ["O", 0.9669, 0.9972, 0.3256], ["O", 0.4121, 0.7125, 0.9519], ["La", 0.4966, 0.7093, 0.6171], ["O", 0.9573, 0.9089, 0.1111], ["O", 0.2836, 0.0063, 0.3867], ["O", 0.1141, 0.3454, 0.0901], ["O", 0.6857, 0.2949, 0.3114], ["Ga", 0.0828, 0.1346, 0.8452], ["Ga", 0.9009, 0.7559, 0.6409], ["O", 0.604, 0.7296, 0.7957], ["O", 0.9031, 0.2207, 0.4207], ["O", 0.5986, 0.8419, 0.4998], ["O", 0.8448, 0.6287, 0.5629], ["O", 0.5864, 0.0269, 0.6785], ["La", 0.2321, 0.5027, 0.1827], ["O", 0.5907, 0.3747, 0.09], ["Ga", 0.6733, 0.9612, 0.5647], ["La", 0.3786, 0.8398, 0.3353], ["O", 0.1585, 0.1216, 0.2318], ["O", 0.0643, 0.6412, 0.1283], ["La", 0.7441, 0.6924, 0.3836], ["O", 0.8027, 0.0106, 0.8338], ["O", 0.9419, 0.2347, 0.183], ["O", 0.0555, 0.2912, 0.8584], ["La", 0.6386, 0.1089, 0.8649], ["Ga", 0.5798, 0.4521, 0.8149], ["O", 0.8583, 0.3471, 0.991], ["O", 0.8949, 0.4282, 0.7405], ["Ga", 0.9002, 0.1313, 0.2913], ["O", 0.2649, 0.4484, 0.5218], ["Ga", 0.1424, 0.3812, 0.5926], ["O", 0.8247, 0.9028, 0.6068], ["O", 0.9237, 0.7471, 0.2895], ["O", 0.3687, 0.373, 0.2828], ["O", 0.6921, 0.0866, 0.4596], ["O", 0.0952, 0.0508, 0.4936], ["Ga", 0.4332, 0.0226, 0.7155], ["Ga", 0.6619, 0.0124, 0.319], ["Ga", 0.0922, 0.2657, 0.2227], ["Ga", 0.3409, 0.594, 0.8672], ["O", 0.1228, 0.3719, 0.328], ["Ga", 0.7443, 0.2466, 0.4472], ["O", 0.0348, 0.0087, 0.7605], ["La", 0.7238, 0.2427, 0.1242], ["O", 0.3629, 0.2687, 0.0448], ["O", 0.3579, 0.0294, 0.0805], ["O", 0.994, 0.5508, 0.9233], ["La", 0.1893, 0.6351, 0.5614], ["Ga", 0.796, 0.3933, 0.8559], ["O", 0.3377, 0.7444, 0.5033], ["O", 0.8862, 0.5084, 0.2998], ["Ga", 0.4204, 0.692, 0.1074], ["O", 0.8579, 0.7358, 0.7869], ["O", 0.1424, 0.48, 0.713]]}, "structure_after_r2scan": {"lattice_angstrom": [[11.725, 0.111, -0.001], [0.111, 11.486, 0.083], [-0.001, 0.083, 12.092]], "sites_fractional": [["O", 0.4112, 0.8778, 0.7631], ["La", 0.1991, 0.8714, 0.7572], ["O", 0.0599, 0.7744, 0.6415], ["O", 0.2312, 0.5601, 0.9685], ["O", 0.2202, 0.0648, 0.8976], ["La", 0.8533, 0.5731, 0.1229], ["Ga", 0.3485, 0.1384, 0.9591], ["La", 0.5623, 0.4625, 0.2737], ["Ga", 0.7381, 0.6809, 0.8637], ["O", 0.5561, 0.5162, 0.672], ["Ga", 0.6003, 0.4587, 0.5402], ["O", 0.5162, 0.3565, 0.4671], ["O", 0.6631, 0.3158, 0.8214], ["O", 0.3055, 0.6863, 0.2113], ["O", 0.88, 0.1634, 0.6341], ["O", 0.4284, 0.5286, 0.1139], ["Ga", 0.0395, 0.4496, 0.8161], ["O", 0.4349, 0.135, 0.8322], ["La", 0.8979, 0.8786, 0.9357], ["O", 0.7893, 0.7242, 0.0011], ["Ga", 0.8847, 0.0264, 0.706], ["Ga", 0.3625, 0.3563, 0.4411], ["Ga", 0.5156, 0.9696, 0.0971], ["O", 0.7698, 0.071, 0.2354], ["O", 0.5943, 0.1093, 0.0646], ["O", 0.6919, 0.5981, 0.2232], ["O", 0.4891, 0.8186, 0.1554], ["Ga", 0.0208, 0.4808, 0.3726], ["O", 0.7474, 0.3868, 0.5381], ["O", 0.1563, 0.8601, 0.2586], ["La", 0.3673, 0.1595, 0.2535], ["Ga", 0.9966, 0.1679, 0.5378], ["O", 0.0135, 0.1132, 0.987], ["O", 0.1085, 0.8073, 0.9349], ["O", 0.1201, 0.6101, 0.3635], ["La", 0.1427, 0.971, 0.0763], ["O", 0.5141, 0.0137, 0.2691], ["Ga", 0.5023, 0.8168, 0.8758], ["O", 0.2959, 0.0265, 0.6419], ["O", 0.1304, 0.2248, 0.6009], ["Ga", 0.2428, 0.1003, 0.5188], ["O", 0.4455, 0.4686, 0.8824], ["O", 0.0098, 0.4421, 0.5247], ["O", 0.5674, 0.9272, 0.954], ["Ga", 0.8709, 0.4727, 0.5948], ["Ga", 0.4566, 0.399, 0.0247], ["Ga", 0.8734, 0.8943, 0.2401], ["Ga", 0.1258, 0.9945, 0.3434], ["O", 0.7082, 0.5248, 0.8773], ["O", 0.5879, 0.5902, 0.4517], ["O", 0.7342, 0.8685, 0.3093], ["Ga", 0.1005, 0.6497, 0.9768], ["O", 0.3287, 0.204, 0.4448], ["Ga", 0.0764, 0.7219, 0.2579], ["Ga", 0.0003, 0.274, 0.0086], ["O", 0.3063, 0.6686, 0.7337], ["O", 0.9658, 0.9903, 0.3266], ["O", 0.4048, 0.7173, 0.9497], ["La", 0.4989, 0.7182, 0.6172], ["O", 0.9504, 0.9148, 0.1102], ["O", 0.2825, 0.9987, 0.3853], ["O", 0.1089, 0.3452, 0.0918], ["O", 0.6882, 0.2968, 0.3092], ["Ga", 0.0841, 0.1323, 0.8473], ["Ga", 0.9032, 0.7599, 0.6466], ["O", 0.6041, 0.7286, 0.7968], ["O", 0.9019, 0.2227, 0.4209], ["O", 0.6007, 0.8486, 0.5076], ["O", 0.8483, 0.6317, 0.5688], ["O", 0.5851, 0.0362, 0.6803], ["La", 0.2334, 0.4953, 0.178], ["O", 0.5943, 0.3745, 0.09], ["Ga", 0.6739, 0.9689, 0.5703], ["La", 0.3785, 0.8309, 0.3311], ["O", 0.1578, 0.1188, 0.2305], ["O", 0.067, 0.6349, 0.1281], ["La", 0.7553, 0.6812, 0.3858], ["O", 0.8039, 0.0239, 0.8345], ["O", 0.9365, 0.2303, 0.1862], ["O", 0.0599, 0.2925, 0.8597], ["La", 0.6322, 0.1114, 0.8665], ["Ga", 0.5813, 0.4568, 0.8081], ["O", 0.856, 0.3419, 0.9891], ["O", 0.8955, 0.4287, 0.7414], ["Ga", 0.8972, 0.13, 0.2986], ["O", 0.2658, 0.4446, 0.523], ["Ga", 0.1452, 0.3785, 0.5963], ["O", 0.8252, 0.9104, 0.6136], ["O", 0.9214, 0.7431, 0.2737], ["O", 0.3694, 0.3715, 0.2859], ["O", 0.6892, 0.09, 0.4601], ["O", 0.0945, 0.0515, 0.4858], ["Ga", 0.431, 0.0307, 0.7154], ["Ga", 0.6579, 0.0077, 0.3272], ["Ga", 0.0843, 0.2643, 0.2219], ["Ga", 0.3381, 0.5961, 0.8654], ["O", 0.1229, 0.3693, 0.3233], ["Ga", 0.7424, 0.251, 0.4456], ["O", 0.0337, 0.009, 0.7641], ["La", 0.7267, 0.2373, 0.1253], ["O", 0.3627, 0.273, 0.0418], ["O", 0.3583, 0.0303, 0.0807], ["O", 0.9933, 0.55, 0.9225], ["La", 0.1906, 0.6372, 0.5607], ["Ga", 0.7977, 0.391, 0.8556], ["O", 0.343, 0.738, 0.4991], ["O", 0.887, 0.511, 0.3093], ["Ga", 0.4155, 0.6921, 0.1012], ["O", 0.8597, 0.7423, 0.7891], ["O", 0.1419, 0.4814, 0.7103]]}, "run_times": ["r²SCAN and HSE06 on the channel's crystal in our DFT code (8 atoms): 8 s on 16 vCPUs (Intel Xeon).", "melt, quench and vibrations of the glass with PET-MAD, 6 runs (110 atoms): 2,266 to 2,457 s each on 4 vCPUs (AMD EPYC).", "r²SCAN relaxation of the glass in our DFT code, 6 runs (110 atoms): 172 to 294 s each on 16 vCPUs (AMD EPYC, Intel Xeon).", "levels of the glass in our DFT code, once with HSE06 and twice with dielectric-dependent PBE0, 6 runs (110 atoms): 344 to 837 s each on 16 vCPUs (AMD EPYC, Intel Xeon).", "melt and quench of the insulator on the channel with PET-MAD, 10 runs (280 atoms): 800 to 2,913 s each on 16 vCPUs (AMD EPYC).", "r²SCAN relaxation of the stack in our DFT code, 10 runs (376 atoms): 217 to 989 s each on 16 vCPUs (AMD EPYC, Intel Xeon)."]}